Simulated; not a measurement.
{"formula": "Ti2Pd2InAl", "space_group": "P-6m2", "property": "relaxed structure and formation energy", "method": {"name": "r²SCAN", "program": "dft", "known_error": "On alloys and other crystals with few anions or none in our tests, it missed measured formation enthalpies by 0.05 eV per atom and volumes by 1.5% on average. Its competing phases and elements may have used any of our builds. Put on one zero, their energies agreed within 0.13 meV per atom in nine of ten, but about one magnetic run in fifty ended in another state."}, "notes": ["A learned potential took the relaxation's first steps, and DFT finished it. No distortion of lower symmetry was looked for, except any that an order of spins or orbitals brings, so the crystal may be unstable against one.", "The hull is built from a list of measured and predicted phases of these elements, in the same method. Most of those were relaxed by a learned potential and then loosely by DFT, which in a few left the potential's cell as it was.", "In our tests the cohesive energies of 22 transition metals missed by 0.4 eV per atom on average, and a compound carries its elements' errors in proportion.", "The states at the Fermi level are averaged over about 0.1 eV.", "A label such as Pd1 counts that element's sites, in the structure's order.", "Our list of phases has no other structure of this formula, so none was compared.", "r²SCAN can give a metal moments that are too large, or that the real one lacks, and can choose the wrong order."], "values": {"formation_energy_eV_per_atom": -0.573, "energy_above_hull_meV_per_atom": 31, "cohesive_energy_eV_per_atom": 4.5, "band_gap_eV": 0.0, "states_at_fermi_level_per_eV_per_atom": 0.65, "unenhanced_sommerfeld_coefficient_mJ_per_K2_per_mol_of_atoms": 1.53, "density_g_per_cm3": 7.59, "volume_Å3_per_atom": 16.42, "magnetic_order": "antiferromagnetic", "kind_of_order_is_decided_in_this_method": true, "net_moment_μB_per_formula_unit": 0.0, "dimensions_of_bonding": 3, "is_polar": false, "nearest_neighbours_Å": {"Pd–Al": 2.61, "Pd–In": 2.61, "Ti–Ti": 2.64}, "neighbours": {"Ti": "2 Ti at 2.64 and 2.91 Å, 6 Pd (3 at 2.93 and 3 at 2.99 Å), 3 Al at 2.93 Å and 3 In at 2.99 Å", "Pd1": "3 Al at 2.61 Å, 2 In at 2.78 Å and 6 Ti at 2.93 Å", "Pd2": "3 In at 2.61 Å, 2 Al at 2.78 Å and 6 Ti at 2.99 Å", "In": "5 Pd (3 at 2.61 and 2 at 2.78 Å) and 6 Ti at 2.99 Å", "Al": "5 Pd (3 at 2.61 and 2 at 2.78 Å) and 6 Ti at 2.93 Å"}, "shortest_distances_of_other_pairs_Å": {"Pd–Pd": 3.81, "In–Al": 3.81}, "lowest_mixture_of_other_formulas": [{"formula": "Pd2TiAl", "space_group": "Fm-3m", "share_of_atoms": 0.667, "formation_energy_eV_per_atom": -0.774, "structure_is_from": "the Materials Project"}, {"formula": "TiIn", "space_group": "P4/mmm", "share_of_atoms": 0.333, "formation_energy_eV_per_atom": -0.263, "structure_is_from": "the Materials Project"}], "energy_above_that_mixture_meV_per_atom": 31}, "structure": {"cell": {"a": 4.527, "c": 5.552}, "sites": [["Ti", "2g", 0, 0, 0.2381], ["Pd", "1c", "1/3", "2/3", 0], ["Pd", "1f", "2/3", "1/3", 0.5], ["In", "1d", "1/3", "2/3", 0.5], ["Al", "1e", "2/3", "1/3", 0]], "relaxed_in": "r²SCAN", "before_relaxation": {"source": "a calculated one from the Open Quantum Materials Database", "space_group": "P-6m2", "cell": {"a": 4.582, "c": 5.415}, "sites": [["Ti", "2g", 0, 0, 0.2436], ["Pd", "1c", "1/3", "2/3", 0], ["Pd", "1f", "2/3", "1/3", 0.5], ["In", "1d", "1/3", "2/3", 0.5], ["Al", "1e", "2/3", "1/3", 0]]}}, "notes_on_the_results": {"notes": ["The formation energy is relative to ω-Ti (lower in r²SCAN than its usual form), fcc Pd (ferromagnetic in r²SCAN, unlike the real metal; the moments lower that metal by about 10 meV per Pd atom), tetragonal In and fcc Al."]}, "run_times": {"relaxation_and_ground_state": ["The learned potential PET-MAD, first guess at the structure, which DFT may not use (6 atoms): 17 s on 4 vCPUs (AMD EPYC).", "r²SCAN single point, 12 runs: from 9 s (6 atoms, 567 k-points, light settings) to 47 s (6 atoms, 12×12×12 k-mesh, spin-polarised) on 4 vCPUs (AMD EPYC), summing to 4.5 min.", "r²SCAN single point, 10 runs (spin-polarised): from 21 s (12 atoms, 350 k-points, light settings) to 2.1 min (24 atoms, 432 k-points) on 16 vCPUs (AMD EPYC), summing to 7.8 min.", "r²SCAN relaxation, 3 runs (6 atoms, 448 k-points): from 14 s (6 steps) to 32 s (spin-polarised, 8 steps) on 4 vCPUs (AMD EPYC), summing to 69 s.", "r²SCAN relaxation, 8 runs (spin-polarised): from 17 s (6 atoms, 1,089 k-points, 5 steps) to 2.5 min (12 atoms, 192 k-points, 12 steps) on 16 vCPUs (AMD EPYC), summing to 6.4 min.", "r²SCAN single point (6 atoms, 567 k-points, spin-polarised, light settings): 62 s on 4 vCPUs (AMD EPYC).", "r²SCAN single point (12 atoms, 350 k-points, spin-polarised, light settings): 48 s on 16 vCPUs (AMD EPYC).", "r²SCAN single point with band energies (24 atoms, 432 k-points, bands at 118 k-points, spin-polarised): 2.5 min on 16 vCPUs (AMD EPYC).", "Together these used 5.1 vCPU-hours."]}}